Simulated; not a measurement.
{"formula": "Y2Pt4ZnAl3", "space_group": "P-4m2", "property": "relaxed structure and formation energy", "method": {"name": "r²SCAN", "program": "our DFT code", "known_error": "On alloys and other crystals with few anions or none in our tests, it missed measured formation enthalpies by 0.05 eV per atom and volumes by 1.5% on average. Its competing phases and elements may have used any of our builds. Put on one zero, their energies agreed within 0.13 meV per atom in nine of ten, but about one magnetic run in fifty ended in another state."}, "notes": ["A learned potential took the relaxation's first steps, and DFT finished it. No distortion of lower symmetry was looked for, except any that an order of spins or orbitals brings, so the crystal may be unstable against one.", "The values with spin–orbit coupling rest on a further run, with no atom moved. All the others leave it out. In our tests on six compounds, our DFT code and VASP differed by 0.01 eV per atom on average in the coupling's effect on the formation energy.", "The hull is built from a list of measured and predicted phases of these elements, in the same method. Most of those were relaxed by a learned potential and then loosely by DFT, which in a few left the potential's cell as it was.", "In our tests the cohesive energies of 22 transition metals missed by 0.4 eV per atom on average, and a compound carries its elements' errors in proportion.", "The states at the Fermi level are averaged over about 0.1 eV.", "A label such as Pt1 counts that element's sites, in the structure's order.", "The formation energy is relative to hcp Y (ferromagnetic in r²SCAN, unlike the real metal; the moments lower that metal by about 40 meV per Y atom), fcc Pt, hcp Zn and fcc Al.", "Our list of phases has no other structure of this formula, so none was compared."], "values": {"formation_energy_eV_per_atom": -1.126, "energy_above_hull_meV_per_atom": 23, "cohesive_energy_eV_per_atom": 5.45, "band_gap_eV": 0.0, "states_at_fermi_level_per_eV_per_atom": 0.47, "unenhanced_sommerfeld_coefficient_mJ_per_K2_per_mol_of_atoms": 1.1, "density_g_per_cm3": 10.12, "volume_Å3_per_atom": 18.13, "magnetic_order": "none", "formation_energy_with_spin_orbit_eV_per_atom": -1.113, "band_gap_with_spin_orbit_eV": 0.0, "states_at_fermi_level_with_spin_orbit_per_eV_per_atom": 0.45, "dimensions_of_bonding": 3, "is_polar": false, "nearest_neighbours_Å": {"Pt–Al": 2.45, "Pt–Zn": 2.56, "Y–Pt": 3.1}, "neighbours": {"Y": "8 Pt (4 at 3.10 and 4 at 3.43 Å), 6 Al (4 at 3.19 and 2 at 3.35 Å) and 2 Zn at 3.35 Å", "Pt1 and Pt2": "4 Al at 2.49 Å, 4 Pt at 2.90 Å and 4 Y at 3.43 Å [distorted cuboctahedron]", "Pt3": "3 Al (1 at 2.45 and 2 at 2.56 Å), 2 Zn at 2.56 Å and 4 Y at 3.10 Å", "Zn": "4 Pt at 2.56 Å, 4 Al at 2.90 Å and 4 Y at 3.35 Å [distorted cuboctahedron]", "Al1": "4 Pt at 2.56 Å, 4 Zn at 2.90 Å and 4 Y at 3.35 Å [distorted cuboctahedron]", "Al2": "5 Pt (1 at 2.45 and 4 at 2.49 Å) and 4 Y at 3.19 Å"}, "lowest_mixture_of_other_formulas": [{"formula": "YPt3Al2", "space_group": "P6_3/mmc", "share_of_atoms": 0.3, "formation_energy_eV_per_atom": -1.257, "structure_is_from": "OQMD"}, {"formula": "YPtZn", "space_group": "Pnma", "share_of_atoms": 0.3, "formation_energy_eV_per_atom": -1.04, "structure_is_by_analogy": true}, {"formula": "Y3Pt5Al6", "space_group": "Immm", "share_of_atoms": 0.233, "formation_energy_eV_per_atom": -1.199, "structure_is_from": "our own calculations"}, {"formula": "Pt2Al3", "space_group": "P-3m1", "share_of_atoms": 0.167, "formation_energy_eV_per_atom": -1.083, "structure_is_from": "the Materials Project"}], "energy_above_that_mixture_meV_per_atom": 23}, "structure": {"cell": {"a": 4.099, "c": 10.788}, "sites": [["Y", "2g", 0, 0.5, 0.2544], ["Pt", "1a", 0, 0, 0], ["Pt", "1b", 0.5, 0.5, 0], ["Pt", "2g", 0, 0.5, 0.6428], ["Zn", "1c", 0.5, 0.5, 0.5], ["Al", "1d", 0, 0, 0.5], ["Al", "2g", 0, 0.5, 0.8695]], "relaxed_in": "r²SCAN", "before_relaxation": {"source": "a calculated one from the Alexandria database", "space_group": "P-4m2", "cell": {"a": 4.109, "c": 10.942}, "sites": [["Y", "2g", 0, 0.5, 0.2555], ["Pt", "1a", 0, 0, 0], ["Pt", "1b", 0.5, 0.5, 0], ["Pt", "2g", 0, 0.5, 0.6434], ["Zn", "1c", 0.5, 0.5, 0.5], ["Al", "1d", 0, 0, 0.5], ["Al", "2g", 0, 0.5, 0.8681]]}}, "notes_on_the_results": {"notes": ["No lower state came from starting with parallel or opposed spins. The first, coarse run had moments, which died in the relaxation."]}, "run_times": {"relaxation_and_ground_state": ["The learned potential PET-MAD, first guess at the structure, which DFT may not use (10 atoms): 14 s on 4 vCPUs (AMD EPYC).", "Our DFT code, r²SCAN single point, 8 runs (10 atoms): from 9 s (196 k-points, light settings) to 22 s (196 k-points, spin-polarised, light settings) on 4 vCPUs (AMD EPYC), summing to 2.0 min.", "Our DFT code, r²SCAN single point, 4 runs (20 atoms, spin-polarised, light settings): from 15 s (98 k-points) to 23 s (108 k-points) on 16 vCPUs (AMD EPYC), summing to 73 s.", "Our DFT code, r²SCAN relaxation, 3 runs (10 atoms): from 11 s (486 k-points, 5 steps) to 21 s (200 k-points, spin-polarised, 8 steps) on 16 vCPUs (AMD EPYC), summing to 51 s.", "Our DFT code, r²SCAN single point with band energies (10 atoms, 256 k-points, bands at 126 k-points): 11 s on 16 vCPUs (AMD EPYC).", "Our DFT code, r²SCAN single point with density of states (10 atoms, 147 k-points, 1,176-point k-mesh for the density of states): 19 s on 4 vCPUs (AMD EPYC).", "Our DFT code, r²SCAN+SOC single point with density of states (10 atoms, 147 k-points, 1,176-point k-mesh for the density of states): 30 s on 16 vCPUs (AMD EPYC).", "Together these used 54 vCPU-minutes."]}}